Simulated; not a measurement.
{"material": "amorphous Hf₃₅Al₃₃Si₃₂ oxide", "family": "amorphous high-κ oxides", "design": {"base": "Al", "second": "Hf", "second_percent": 35, "third": "Si", "third_percent": 32, "fourth": null, "fourth_percent": 0, "nitrogen": 0}, "nominal_atomic_percent": {"Al": 11.64, "Hf": 12.35, "O": 64.73, "Si": 11.29}, "method": "One cell of this glass, which learned potentials quenched from the melt and DFT then relaxed. One cell's values scatter about the glass's. Springs kept the hot anions from pairing. So fast a quench leaves more disorder than a real glass has, and the composition may really crystallise or unmix. VASP then calculated the cells in r²SCAN+rVV10 at one k-point, without spin. A cell counts as relaxed if no force is over 0.15 eV/Å. A learned potential proposes how the ions follow a strain or a field, and directions in which it slides are pinned. That can leave one cell's modulus a fifth too high. The moduli are Voigt's averages, an upper bound. Neighbours are counted within 1.32 times the cation's usual distance to its three nearest anions, and their means are over the cations. The mean bond length averages each kind of bond's median. The formation energy is from the elements' crystals and molecules, whose runs had their own cutoff and k-meshes, with no correction. The electrons' responses are plain r²SCAN's. The spectrum is of independent electrons on a finer mesh, with the empty bands raised by HSE06's shift. Tauc's line is fitted where α is 30,000 to 200,000 per cm, and no gap is given where it ends well below the cells' lowest transitions. The index is at 633 nm, from ε∞ in a finite field, with that spectrum's dispersion.", "check_against_measurements": {"summary": "Against measurements on dense films and bulk glasses of oxides and oxynitrides, this method's mean error, and its root-mean-square error in a change, were: density 1% low and 5% (45 cases); Young's modulus 18% low and 21% (29 cases); index 1% high and 3% (34 cases); dielectric constant κ 3% low and 37% (76 cases); Tauc gap 13% low and 23% (31 cases, and 1 with no value). Over amorphous materials of all sorts, they were 1% high and 2% for 50 bond lengths, and 1% high and 13% for 53 coordination numbers. No formation energy or thermal conductivity was compared.", "properties": {"density": {"bar": "met", "least_change_taken_as_resolved": "12%"}, "Young's modulus": {"bar": "missed, with an error in a change of 21% (23% among films), against a bar of 11% and 64% for predicting no change", "least_change_taken_as_resolved": "26%"}, "refractive index": {"bar": "missed, with an error in a change of 4.1% among films, against a bar of 3.5% and 19% for predicting no change", "least_change_taken_as_resolved": "7%"}, "dielectric constant κ": {"bar": "missed, with an error in a change of 37% (45% among films), against a bar of 15% and 90% for predicting no change", "least_change_taken_as_resolved": "57%"}, "Tauc gap": {"bar": "missed, with an error in a change of 23%, against a bar of 9% and 39% for predicting no change", "least_change_taken_as_resolved": "26%"}, "mean bond length": {"bar": "missed, with an error in a change of 2.7% among films, against a bar of 2% and 22% for predicting no change", "least_change_taken_as_resolved": "4%"}, "mean coordination number": {"bar": "missed, with an error in a change of 13% (15% among films), against a bar of 10% and 69% for predicting no change", "least_change_taken_as_resolved": "17%"}}}, "atoms_in_the_cell": {"Al": 12, "Hf": 12, "O": 66, "Si": 12}, "density_g_per_cm3": 5.439, "youngs_modulus_gpa": 135.176, "mean_coordination": 5.056, "mean_bond_length_angstrom": 1.905, "formation_energy_ev_per_atom": -3.279, "static_dielectric_constant": 10.276, "refractive_index": 1.805, "tauc_gap_ev": 6.014, "bulk_modulus_gpa": 106.538, "shear_modulus_gpa": 52.453, "electronic_dielectric_constant": 3.193, "hse06_gap_between_levels_at_gamma_ev": 5.663, "failures": [], "structure_from_the_learned_potential": {"cubic_cell_side_angstrom": 10.572, "positions_angstrom": {"Al": [[8.289, 8.092, 8.208], [4.089, 1.017, 7.073], [0.443, 3.892, 1.59], [1.858, 9.503, 5.366], [10.122, 4.543, 6.024], [7.055, 5.785, 5.246], [8.373, 4.877, 8.168], [8.168, 2.883, 0.062], [7.574, 7.09, 2.629], [5.239, 8.719, 1.639], [2.461, 3.105, 3.195], [10.343, 8.554, 2.825]], "Hf": [[6.109, 2.405, 5.02], [4.939, 8.242, 6.745], [4.74, 4.687, 7.011], [10.412, 1.035, 1.149], [2.796, 9.638, 9.172], [9.283, 1.324, 4.939], [0.291, 2.935, 8.882], [5.496, 2.946, 1.621], [2.278, 9.541, 1.876], [3.969, 6.012, 2.067], [6.082, 9.819, 9.529], [7.595, 10.556, 2.423]], "O": [[8.387, 5.138, 6.299], [0.22, 9.651, 1.491], [4.81, 2.622, 6.736], [8.848, 6.599, 8.901], [8.141, 10.192, 4.611], [3.309, 1.159, 8.849], [8.465, 4.618, 10.041], [1.547, 7.987, 6.254], [5.292, 4.85, 0.63], [8.589, 2.69, 8.657], [8.05, 2.968, 4.226], [8.737, 8.354, 6.559], [10.416, 0.977, 9.594], [8.359, 6.695, 1.09], [6.364, 9.333, 6.081], [2.762, 5.959, 0.491], [10.033, 3.021, 0.38], [1.022, 9.737, 8.232], [1.876, 3.056, 10.13], [10.437, 2.847, 5.545], [1.394, 6.465, 8.635], [9.788, 4.286, 2.732], [7.566, 5.417, 3.486], [1.649, 4.646, 2.655], [6.695, 9.518, 0.876], [0.172, 5.884, 0.201], [3.8, 9.008, 5.117], [4.102, 3.802, 2.803], [3.598, 8.093, 2.024], [9.345, 0.541, 7.339], [4.224, 4.191, 8.892], [3.36, 7.934, 8.096], [10.192, 4.493, 7.819], [2.366, 2.591, 4.822], [6.522, 4.825, 8.392], [7.408, 7.484, 4.518], [6.882, 0.733, 8.575], [5.862, 4.36, 5.222], [1.262, 9.195, 3.679], [3.392, 0.143, 3.079], [6.359, 2.875, 10.191], [4.091, 1.965, 0.705], [4.941, 0.741, 5.218], [0.519, 0.465, 5.3], [2.915, 6.329, 3.768], [2.072, 0.427, 0.31], [5.709, 9.604, 3.192], [9.414, 0.967, 2.961], [4.363, 9.453, 0.024], [2.6, 0.456, 6.253], [1.37, 2.307, 7.41], [6.526, 8.21, 8.528], [7.584, 1.847, 6.284], [8.306, 1.109, 0.767], [0.633, 5.487, 5.088], [6.204, 1.617, 3.022], [1.228, 2.281, 2.133], [5.788, 6.481, 6.408], [1.817, 8.284, 10.506], [5.827, 7.086, 2.111], [9.047, 9.315, 9.186], [0.347, 6.926, 2.888], [3.117, 5.79, 6.714], [8.585, 8.693, 2.651], [4.605, 10.024, 7.914], [7.53, 3.511, 1.692]], "Si": [[4.496, 10.175, 4.147], [1.334, 5.949, 3.718], [9.105, 6.046, 10.461], [10.15, 10.302, 8.579], [8.032, 1.445, 7.782], [1.578, 6.68, 10.247], [2.207, 6.985, 7.322], [8.276, 4.032, 3.018], [1.456, 1.751, 5.871], [7.722, 8.827, 5.41], [2.87, 1.793, 10.28], [5.615, 4.258, 9.688]]}}, "structure_relaxed_by_dft": {"cubic_cell_side_angstrom": 10.561, "positions_angstrom": {"Al": [[8.272, 8.073, 8.202], [4.098, 1.01, 7.059], [0.465, 3.908, 1.567], [1.838, 9.511, 5.365], [10.11, 4.539, 6.015], [7.048, 5.781, 5.235], [8.368, 4.867, 8.16], [8.16, 2.878, 0.062], [7.572, 7.087, 2.632], [5.229, 8.711, 1.629], [2.474, 3.098, 3.187], [10.333, 8.543, 2.817]], "Hf": [[6.096, 2.41, 5.004], [4.909, 8.216, 6.734], [4.738, 4.688, 6.994], [10.403, 1.046, 1.16], [2.794, 9.639, 9.157], [9.265, 1.322, 4.935], [0.287, 2.937, 8.887], [5.501, 2.934, 1.617], [2.273, 9.523, 1.87], [3.978, 6.007, 2.063], [6.081, 9.796, 9.513], [7.582, 10.547, 2.421]], "O": [[8.376, 5.126, 6.288], [0.212, 9.651, 1.488], [4.827, 2.619, 6.734], [8.851, 6.59, 8.895], [8.118, 10.188, 4.612], [3.314, 1.162, 8.834], [8.446, 4.612, 10.033], [1.532, 7.99, 6.251], [5.287, 4.854, 0.631], [8.579, 2.692, 8.648], [8.045, 2.968, 4.222], [8.724, 8.344, 6.555], [10.395, 0.978, 9.59], [8.374, 6.695, 1.101], [6.341, 9.314, 6.085], [2.764, 5.94, 0.491], [10.024, 3.021, 0.382], [1.009, 9.72, 8.233], [1.878, 3.062, 10.134], [10.435, 2.843, 5.538], [1.381, 6.462, 8.633], [9.8, 4.274, 2.72], [7.578, 5.419, 3.483], [1.676, 4.647, 2.647], [6.686, 9.518, 0.872], [0.182, 5.848, 0.208], [3.784, 9.003, 5.108], [4.122, 3.787, 2.811], [3.595, 8.075, 2.027], [9.322, 0.539, 7.331], [4.213, 4.21, 8.877], [3.346, 7.925, 8.098], [10.178, 4.487, 7.809], [2.37, 2.598, 4.822], [6.518, 4.816, 8.376], [7.382, 7.479, 4.513], [6.855, 0.741, 8.565], [5.85, 4.366, 5.19], [1.259, 9.19, 3.674], [3.394, 0.15, 3.063], [6.347, 2.877, 10.179], [4.099, 1.948, 0.703], [4.941, 0.737, 5.22], [0.514, 0.461, 5.298], [2.94, 6.317, 3.783], [2.076, 0.424, 0.302], [5.704, 9.588, 3.187], [9.404, 0.965, 2.961], [4.357, 9.428, 0.023], [2.595, 0.458, 6.253], [1.353, 2.291, 7.416], [6.512, 8.177, 8.52], [7.568, 1.856, 6.275], [8.291, 1.119, 0.766], [0.639, 5.482, 5.082], [6.207, 1.601, 3.014], [1.243, 2.285, 2.125], [5.79, 6.467, 6.403], [1.81, 8.276, 10.507], [5.832, 7.083, 2.102], [9.008, 9.309, 9.184], [0.374, 6.921, 2.872], [3.111, 5.798, 6.707], [8.578, 8.681, 2.663], [4.598, 10.003, 7.906], [7.526, 3.512, 1.689]], "Si": [[4.491, 10.165, 4.141], [1.355, 5.943, 3.718], [9.099, 6.034, 10.454], [10.126, 10.292, 8.577], [8.009, 1.449, 7.772], [1.581, 6.671, 10.245], [2.188, 6.986, 7.317], [8.285, 4.031, 3.012], [1.448, 1.754, 5.869], [7.701, 8.818, 5.408], [2.873, 1.793, 10.268], [5.606, 4.266, 9.677]]}}, "run_times": ["melt and quench on the learned potential PET-MAD-S 1.6 (with VASP's single points, to correct its pressure), 6 runs (97 to 102 atoms): 6,036 to 8,901 s each on 4 vCPUs (AMD EPYC, Intel Xeon).", "r²SCAN+rVV10 relaxation in VASP, 6 runs (97 to 102 atoms): 302 to 494 s each on 16 vCPUs (AMD EPYC).", "r²SCAN response to a field in VASP, 4 runs (99 to 102 atoms): 877 to 3,135 s each on 16 vCPUs (AMD EPYC, Intel Xeon).", "r²SCAN+rVV10 force constants in VASP, 4 runs (99 to 102 atoms): 742 to 1,096 s each on 16 vCPUs (AMD EPYC, Intel Xeon).", "r²SCAN+rVV10 elastic constants in VASP, 6 runs (97 to 102 atoms): 700 to 2,122 s each on 16 vCPUs (AMD EPYC, Intel Xeon).", "HSE06 levels in VASP, 4 runs (99 to 102 atoms): 126 to 206 s each on 16 vCPUs (AMD EPYC, Intel Xeon).", "r²SCAN optical spectrum in VASP, 4 runs (99 to 102 atoms): 424 to 728 s each on 16 vCPUs (AMD EPYC, Intel Xeon).", "r²SCAN response to a field in VASP (again, by damped steps, as the Born charges had missed their sum rule) (102 atoms): 994 s on 16 vCPUs (Intel Xeon)."]}